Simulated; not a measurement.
{"formula": "LaCdNpO6", "space_group": "P-31c", "property": "orbital make-up of the electronic states", "method": {"name": "r²SCAN, with Löwdin's projections of the states", "program": "our DFT code", "known_error": "In our tests on 61 crystals, our DFT code and VASP agreed within 0.05 eV on a centre and 1 point on a share nine times in ten, but another choice of orbitals often changes a share by 10 to 60% of itself, and typically moves a centre by 0.1 eV, or by 0.3 for an early metal's d and 0.7 for a metal's p."}, "notes": ["Our DFT code projects the states on free atoms' orbitals, made orthogonal by Löwdin's method, and our own script averages over energy, so counts and shares are approximate.", "A shell's centre is the mean energy of the middle 80% of its filled states, over all its element's atoms, and its marks are the means around their 10% and 90% points. Its count includes its share of the bonds, so a formally empty shell has one too.", "What a shell has below the lowest energy that is counted, as in the 2s bands of N, O and F, is left out, so its count can be short.", "In our tests against measurement (in arXiv:1505.05245 and arXiv:2007.11150), r²SCAN put the d states of Zn and Cd 1.6 to 3.2 eV too high.", "Energies are from the valence-band top, and states are counted down to −12 eV, or −17 for Cd 4d. A shell may have gaps between its marks, so its centre is a mean and needn't be a level. Weight in a distant band can pull a mark far out, and the centre too.", "In reality the 5f states of Np are much changed by spin–orbit coupling and by correlation, which are left out, so their figures are only a rough guide.", "The shares of the highest filled and the lowest empty state are means over any states that are degenerate with them. Those within 0.3 eV can differ, since a flatter band nearby can outweigh that state.", "The rest of the states lies in shells that aren't named, such as most elements' outer s, or in no orbital, as between the atoms. Most metals' empty p shells aren't projected on, so their neighbours' counts and shares take in part of that weight.", "The d shells of La and Np are wide enough to take in part of the neighbours' states, so their weight in the filled states can be too high.", "The f shell of La is empty in the free atom, so its count is mixed in from other states, and its weight in the filled states depends much on the projection.", "The remaining notes are on the crystal's structure and ground state.", "Where empty 5f levels set the gap, that in r²SCAN can be far narrower than a hybrid functional's, and we haven't tested it against measurement.", "With spin–orbit coupling a gap in r²SCAN is usually too narrow, so it needn't be nearer the real one than the gap without."], "values": {"filled_shells": {"La 5d": {"electrons_per_atom": 1.0, "centre_eV": -2.43, "lower_mark_eV": -3.8, "upper_mark_eV": -0.6}, "La 4f": {"electrons_per_atom": 0.2, "centre_eV": -1.45, "lower_mark_eV": -3.1, "upper_mark_eV": -0.2}, "Cd 4d": {"electrons_per_atom": 9.9, "centre_eV": -6.36, "lower_mark_eV": -6.5, "upper_mark_eV": -4.9}, "Np 6d": {"electrons_per_atom": 1.7, "centre_eV": -3.29, "lower_mark_eV": -4.6, "upper_mark_eV": -2.3}, "Np 5f": {"electrons_per_atom": 3.5, "centre_eV": -1.98, "lower_mark_eV": -2.9, "upper_mark_eV": -0.6}, "O 2p": {"electrons_per_atom": 4.6, "centre_eV": -1.92, "lower_mark_eV": -3.7, "upper_mark_eV": -0.3}}, "shares_within_0.3_eV_of_the_valence_band_top_percent": {"O 2p": 83, "Np 5f": 5, "Cd 4d": 4, "La 5d": 1, "La 4f": 1, "the rest": 6}, "shares_within_0.3_eV_of_the_conduction_band_bottom_percent": {"Np 5f": 99}, "shares_of_the_highest_filled_state_percent": {"O 2p": 83, "Cd 4d": 5, "Np 5f": 4, "La 4f": 1, "the rest": 6}, "shares_of_the_lowest_empty_state_percent": {"Np 5f": 99}}, "structure": {"cell": {"a": 5.629, "c": 10.243}, "sites": [["La", "2b", 0, 0, 0], ["Cd", "2c", "1/3", "2/3", 0.25], ["Np", "2d", "2/3", "1/3", 0.25], ["O", "12i", 0.0383, 0.371, 0.6383]], "relaxed_in": "r²SCAN", "starting_structure": "a calculated one from the Alexandria database"}, "ground_state": {"method": "r²SCAN", "program": "our DFT code", "energy_above_hull_meV_per_atom": 77, "magnetic_order": "none"}, "run_times": {"this_property": ["Our DFT code, r²SCAN single point with density of states (18 atoms, 75 k-points, 864-point k-mesh for the density of states): 34 s on 16 vCPUs (Intel Xeon)."]}}